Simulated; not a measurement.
{"formula": "BaMn2Sb2", "space_group": "I4/mmm", "property": "sound speeds, the Debye temperature, and rough estimates of the thermal conductivity", "method": {"name": "Christoffel's equation for sound, starting from the crystal as relaxed in optB86b-vdW", "program": "VASP 6.6.1", "run_in": "optB86b-vdW", "by_quantity": ["Debye temperature, longitudinal speed of sound, transverse speed of sound: optB86b-vdW, from the elastic constants"], "in_general": "The elastic constants, from strained cells in the ground state's own method, give the speeds and the Debye temperature. Cahill's model gives the conductivity of a glass, and Slack's formula a rough one for the crystal, with no scattering calculated and the anharmonicity guessed from Poisson's ratio. In our test on 51 measured crystals, with r²SCAN's elastic constants, Slack's was typically off by a factor of 2.6, either way. The ground state's own program gives the stresses. Our own scripts fit the elastic constants to them, and apply the published formulas."}, "values": {"longitudinal_sound_speed_of_a_polycrystal_in_km/s": 3.37, "shear_sound_speed_of_a_polycrystal_in_km/s": 1.85, "Debye_mean_of_the_sound_speeds_in_km/s": 2.05, "highest_sound_speed_in_any_direction_in_km/s": 3.57, "lowest_sound_speed_in_any_direction_in_km/s": 1.53, "acoustic_impedance_of_a_polycrystal_in_MRayl": 21.0, "Debye_temperature_from_the_elastic_constants_in_K": 205, "least_lattice_thermal_conductivity_at_300_K_by_Cahill's_model_in_W/(m_K)": 0.43, "lattice_thermal_conductivity_at_300_K_by_Slack's_formula_in_W/(m_K)": 3.2}, "structure": {"cell": {"a": 4.331, "c": 13.971}, "sites": [["Ba", "2a", 0, 0, 0], ["Mn", "4d", 0, 0.5, 0.25], ["Sb", "4e", 0, 0, 0.3636]], "relaxed_in": "optB86b-vdW", "starting_structure": "a calculated one from the Materials Project"}, "notes_on_the_results": {"notes": ["Sound, from the elastic constants by VASP's optB86b-vdW: in a polycrystal 3.37 km/s lengthwise and 1.85 in shear, from a bulk modulus of 42.4 GPa, a shear modulus of 21.2 GPa and a density of 6.22 g/cm³. Its acoustic impedance is 21.0 MRayl.", "The three waves' speeds in km/s are 3.57, 1.97 and 1.90 along a; 2.92, 1.90 and 1.90 along c. Over all directions they range from 1.53 to 3.57.", "Debye temperature: 205 K, from a mean speed of 2.05 km/s, which is over the single crystal's directions and weights the slowest waves most.", "Cahill's model gives 0.43 W/(m K) at 300 K for the conductivity that its lattice would have as a glass, which is roughly the least that it could have.", "Slack's formula gives 3.2 W/(m K) at 300 K, for 5 atoms in the primitive cell and a Grüneisen parameter of 1.69, which is only guessed from Poisson's ratio, 0.29. No scattering of phonons was calculated."]}, "run_times": {"this_calculation": ["The learned potential PET-OMat, finite-difference Hessian to precondition DFT's relaxation, 5 runs (5 atoms): 8 to 10 s each on 4 vCPUs (AMD EPYC), summing to 45 s.", "VASP, optB86b-vdW relaxation in a fixed cell for the elastic constants, 5 runs (5 atoms, 16×16×16 k-mesh, spin-polarised): from 16 min (3 steps) to 3.6 h (4 steps) on 16 vCPUs (AMD EPYC), summing to 10 h.", "Together these used 160 vCPU-hours."]}}